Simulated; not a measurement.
{"formula": "AlV4S8", "space_group": "F-43m", "property": "electron–phonon coupling and superconductivity", "method": {"name": "An attempt at harmonic phonons and their coupling to the electrons by linear response in r²SCAN, without spin–orbit coupling, and then at the isotropic Eliashberg equations, with an assumed μ* of 0.13, the conventional value (arXiv:cond-mat/9604124), which we take at the phonons' root mean square energy", "program": "dft", "known_error": "In our tests on 39 superconductors it gave 0.3 to 5.5 times the measured transition temperature, and typically 1.3 times, on 20 its λ was typically 1.5 times the value inferred from experiment, and a few metals that hardly superconduct, or don't, got transitions of up to 12 K."}, "notes": ["In our test, V and two compounds of Ni got three to five times their measured transitions, and other crystals that are rich in V, Cr or Ni may too.", "The remaining notes are on the crystal's structure and ground state.", "Without a U, r²SCAN can turn an insulating sulfide or selenide with moments into a metal, as r²SCAN did GaV₄S₈ in our tests, though most such metals had no gap in HSE06 either.", "r²SCAN can give a metal moments that are too large, or that the real one lacks, and can choose the wrong order."], "caution": "Some of these results are doubtful; see the notes after them.", "structure": {"cell": {"a": 9.701}, "sites": [["Al", "4a", 0, 0, 0], ["V", "16e", 0.3939, 0.3939, 0.3939], ["S", "16e", 0.1346, 0.1346, 0.1346], ["S", "16e", 0.6284, 0.6284, 0.6284]], "relaxed_in": "r²SCAN", "starting_structure": "a calculated one from the Materials Project"}, "values": {"electron_phonon_coupling_lambda": null, "superconducting_temperature_K": null}, "ground_state": {"method": "r²SCAN", "program": "dft", "energy_above_hull_meV_per_atom": 0, "magnetic_order": "ferromagnetic"}, "notes_on_the_results": {"notes": ["No value is given. The ground state has moments, which a run in PBEsol didn't keep, and this calculation is of the crystal without them.", "It is a semimetal or a poor metal, with a plasma energy of 1.0 eV in r²SCAN, whose few carriers depend too much on the functional and the mesh. The run for the linear response has 3.5 times as many states at the Fermi level as the ground state's, so its coupling could be that of another state. Relaxed again, its volume is 2.1% smaller. The run's numbers follow all the same. They may be far off.", "The DFT code relaxed the crystal again in r²SCAN, where its volume is 2.1% smaller. Linear response gave its harmonic phonons and their coupling to the electrons, on a mesh that stands for a supercell 14 Å wide. The electrons' smearing of 0.4 eV, with which the phonons were calculated, can hide a weak charge-density wave. For the sums over the Fermi surface, the phonons and their coupling were interpolated onto a much denser mesh.", "Coupling: λ = 1.85, with 0.78 states per eV per atom at r²SCAN's Fermi level. The density of states is averaged over much less than 0.1 eV, and a mean over that range differs from it. The phonons that couple have a logarithmic mean of 14.7 meV and a root mean square of 17.1 meV, so λ⟨ω²⟩ = 540 meV². That product goes inversely as the mass of the atoms that move, so it weighs light atoms most, and compares the strength of scattering only between crystals of like masses. The highest phonon is 57.9 meV.", "Phonons under 13.5 meV give half of λ. By wavevector, the 41% of the zone that couples most strongly gives half. The three lowest of the 39 branches give 43%. By the atoms that move, Al gives 0.06, V gives 1.02 and S gives 0.76.", "Transition: the isotropic Eliashberg equations give 23.7 K with an assumed repulsion of μ* = 0.13 at the phonons' root mean square energy, 26.2 K with 0.10 and 21.3 K with 0.16. McMillan's formula gives 21.5 K, and Allen and Dynes's 24.6 K.", "The anisotropic equations, which let the gap vary over the Fermi surface as it can in a clean crystal, and follow the density of states away from the Fermi level, give 23.4 K. At a quarter of that temperature, the middle 90% of the states at the Fermi level have gaps of 4.59 to 4.89 meV, a spread of 6% of their mean.", "The coupling makes the electrons 1 + λ = 2.85 times as heavy, and with that their heat capacity over the temperature is γ = 67.60 mJ/(mol K²) per formula unit. The bands alone give a plasma energy of E = 1.0 eV and a Fermi speed of v = 0.09 × 10⁶ m/s, in the mean over directions. Without defects, the London penetration depth is then ħc√(1 + λ)/E = 325 nm. Mitrović's fit gives a superconducting gap of Δ = 4.71 meV for the isotropic transition, and so a coherence length of ħv/(πΔ(1 + λ)) = 1.47 nm.", "With an eighth of the points on the mesh for the Fermi surface, λ comes out within 1%, and the transition 0.2 K higher. The full mesh's density of states is within 3% of the converged one. The phonons' own mesh wasn't refined.", "Its λ is over 1.3, and one so large is often overstated. In our test, three compounds with one got about two to four times the λ that measurements give. Spin fluctuations are left out, and if they are strong here they would lower the transition, or remove it.", "The remaining notes are on the crystal's structure and ground state.", "The V ions lie on a symmetry axis and, by a rough count from the net moment, may have their d level partly filled, and no run started from a Jahn–Teller distortion that alternates from ion to ion. So r²SCAN could have missed a gap that needs such a distortion, or an order of the orbitals or charges."]}, "run_times": {"this_property": ["r²SCAN single point, 2 runs (13 atoms): 6 s (4×4×4 k-mesh) and 12 s (432 k-points) on 4 vCPUs (AMD EPYC).", "r²SCAN relaxation (13 atoms, 6×6×6 k-mesh, 5 steps): 8 s on 16 vCPUs (Intel Xeon).", "r²SCAN DFPT electron–phonon coupling with its ground state, Boltzmann resistivity and Eliashberg equations (13 atoms, 4×4×4 k-mesh, 2×2×2 q-mesh, 12×12×12 fine k- and q-mesh): 16 min on 16 vCPUs (AMD EPYC).", "Together these used 4.3 vCPU-hours."]}}